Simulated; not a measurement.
{"subject": "Diffusion of one Al adatom at a B step (with a triangular microfacet) of Au(111)", "series": ["Adatoms at a B step (with a triangular microfacet) of Au(111), in which the adatom changes", "Al adatoms at a B step (with a triangular microfacet) of metals' close-packed faces, in which the substrate's metal changes"], "substrate": "The cell has Au₉₆ and one adatom, in 11.60 × 13.60 Å at 90°, and is 25.6 Å high. It was cut from the fcc crystal (a = 4.101 Å in r²SCAN+rVV10), with close-packed rows along x, and its lowest 48 atoms are held. The slab is the vicinal (3 3 2) face, whose straight steps have no kinks and lie only five or six rows apart. The clean slab was relaxed in each semilocal method, also from one random shake, which found nothing lower by over 0.02 eV. No other reconstruction was tried, whatever the real face does.", "method": {"r²SCAN+rVV10": "Plane-wave PAW in the DFT code, with a cutoff of 450 eV (the middle of a smooth one), 3 × 3 k-points centred on Γ, Gaussian smearing of 0.15 eV extrapolated to zero, and a dipole correction. Sites and saddles were run without spin, unless a test of each found a lower magnetic state. Each site and saddle is converged to 0.03 eV/Å on DFT's own forces, and each saddle's DFT curvature along its path is negative or nearly zero, unless a doubt says otherwise. Forces had an SCF tolerance of 1e-6 eV an atom, which is looser than the default. Each energy had the default, and the program's search for lower electronic states.", "PBEsol": "Converged in the same way at its own lattice constant (-0.4%), with a cutoff of 420 eV. Its points began at r²SCAN+rVV10's, and it had no search of its own for other sites or paths.", "RPBE": "Converged in the same way at its own lattice constant (+2.4%), with a cutoff of 420 eV. r²SCAN+rVV10's points didn't give its barriers, so it had a search of its own, from those paths.", "search": "The learned potential PET-MAD-S v1.6.0, corrected to this case's 34 r²SCAN+rVV10 points, proposed the structures. From 19 unlike places it found 7 sites and traced 5 paths between sites, and 2 exchanges with one surface atom, of which DFT followed the lowest if it came within about 0.6 eV of the hops. Every energy here is DFT's, but which sites a saddle joins, and the stability of each point in other directions, rest on that corrected potential.", "left_out": "The energies have no zero-point or thermal part, and no spin–orbit coupling. The cell is neutral, and the surface has no defects but those named."}, "known_errors": ["Against 5 measured barriers along steps, r²SCAN+rVV10's median error is 35% (0.27 eV), and against 10 measured Ehrlich–Schwoebel barriers it is 0.15 eV (120% of their mean size), with 0.68 eV the worst. PBEsol's are 39% and 136%, and RPBE's 30% and 98%. Always guessing the median measured value would err by 18% and 0.05 eV (44%), so both miss our marks. It was noticed afterwards that one measured descent probably counts from a trap at the step's brink. Counted so, r²SCAN+rVV10's median error falls to 0.10 eV (85%), which still misses. Real steps have kinks, at which descent can be easier. On flat faces, mostly of metals, r²SCAN+rVV10's barriers have a median error of 26% against 87 measurements, which misses our mark of 20%.", "Against 26 measured adsorption energies of metal atoms, nearly all on metals, r²SCAN+rVV10's median error is 26% (0.53 eV; always guessing the measured median gives 15%), and it binds too strongly in 21. That misses our mark of 10%.", "A harder search from other starts, begun on another potential, was made for 7 random cases of this sort (1 slower one had not ended, and may do worse). It changed none of 27 barriers by over 0.03 eV, and 1 more had a value in only one of the searches. Rearranged structures are only met by chance, and it met one over 0.1 eV below the usual search's lowest in none of those cases.", "In 4 random cases at steps, one more layer with a finer k-mesh and more vacuum changed barriers by a mean of 0.02 eV (4% of their mean size) and at most 0.05 eV, and adsorption energies by a mean of 0.01 eV (1% or less of their mean size) and at most 0.01 eV. It changed one case's Ehrlich–Schwoebel barriers by more, from +0.09 to -0.06 eV by a hop, and from -0.07 to -0.16 by exchange. Wider terraces weren't tried. "], "meanings": "An adsorption energy is from the clean slab and the free atom, and is negative where the atom binds. The terrace's hop runs along the step, between the first and second rows behind the edge's own. A barrier for descending counts from the lowest site at the brink, or from the terrace's if the brink has none. An Ehrlich–Schwoebel barrier is the descent's saddle less that of the terrace's hop. In an exchange the adatom takes the place of an atom of the edge, and pushes it out to the step's foot. Exchange on the terrace and along the foot isn't covered, though on some (100) faces it is the terrace's easier move.", "doubts": ["Some of these results are doubtful; see the notes after them."], "energies_eV": {"barrier for hopping on the terrace": {"r²SCAN+rVV10": 0.099, "PBEsol": 0.112}, "barrier for hopping along the step's foot": {"r²SCAN+rVV10": 0.185, "PBEsol": 0.214, "RPBE": 0.061}, "barrier for descending by a hop": {"r²SCAN+rVV10": 0.266, "PBEsol": 0.304}, "barrier for descending by exchange": {"r²SCAN+rVV10": 0.018, "PBEsol": 0.029, "RPBE": 0.002}, "adsorption energy at the step's foot": {"r²SCAN+rVV10": -4.475, "PBEsol": -4.644, "RPBE": -3.641}, "adsorption energy in the rearranged structure": {"r²SCAN+rVV10": -4.599}}, "not_found": ["The barrier for hopping on the terrace isn't given in RPBE, as RPBE's lowest route has its top at the brink, between the edge's row and the first one behind it. That route's top lies 0.01 eV above the site.", "Nor is any Ehrlich–Schwoebel barrier given in RPBE, as those count from the terrace's saddle.", "RPBE has no barrier for descending by a hop, as it didn't converge on a saddle at the top of the path."], "agreement_between_methods": ["The barrier for hopping along the step's foot spans 0.153 eV among these 3 methods, or 100% of their mean size.", "The adsorption energy at the step's foot spans 1.003 eV among these 3 methods, or 24% of their mean size.", "Of descent by a hop and descent by exchange, descent by exchange is lower in r²SCAN+rVV10 and PBEsol.", "They agree on the sign of each energy that more than one of them gives."], "rates_per_second": {"about": "At 25, 100, 250 and 400 °C, for crossing one copy of that saddle from the site that its barrier counts from, by transition-state theory with no tunnelling or recrossing. Every method takes r²SCAN+rVV10's prefactors, which treat the adatom alone, on a held slab, as a quantum harmonic oscillator. The prefactors haven't been checked against measurements, and an error of 0.1 eV in a barrier changes a rate 49-fold at 25 °C and 5.6-fold at 400 °C.", "hopping on the terrace": {"prefactor": "3.6e12, 3.6e12, 3.6e12, 3.6e12 (from vibrations of 4.4, 6.0 and 7.7 THz at the site, and 7.4 and 7.6 THz across the saddle)", "note": "The barrier is under 3 kT from 250 °C in r²SCAN+rVV10 and PBEsol. The motion is then no longer by separate hops, and the rate is only a scale.", "r²SCAN+rVV10": "7.6e10, 1.7e11, 4.0e11, 6.5e11", "PBEsol": "4.6e10, 1.1e11, 3.0e11, 5.2e11", "fastest_over_slowest": "1.7, 1.5, 1.3, 1.3"}, "hopping along the step's foot": {"prefactor": "3.6e12, 3.6e12, 3.6e12, 3.6e12 (from vibrations of 4.4, 7.1 and 7.5 THz at the site, and 6.3 and 10.3 THz across the saddle)", "note": "The barrier is under 3 kT from 25 °C in RPBE. The motion is then no longer by separate hops, and the rate is only a scale.", "r²SCAN+rVV10": "2.7e9, 1.1e10, 5.9e10, 1.5e11", "PBEsol": "8.6e8, 4.6e9, 3.1e10, 9.0e10", "RPBE": "3.3e11, 5.4e11, 9.3e11, 1.3e12", "fastest_over_slowest": "3.9e2, 1.2e2, 30, 14"}, "descending by a hop": {"prefactor": "4.0e12, 4.0e12, 4.0e12, 4.0e12 (from vibrations of 5.1, 5.8 and 8.0 THz at the site, and 7.7 and 7.8 THz across the saddle)", "r²SCAN+rVV10": "1.3e8, 1.0e9, 1.1e10, 4.1e10", "PBEsol": "2.9e7, 3.1e8, 4.7e9, 2.1e10", "fastest_over_slowest": "4.4, 3.3, 2.3, 1.9"}, "descending by exchange": {"prefactor": "3.6e12, 3.6e12, 3.6e12, 3.6e12 (assumed to be that for hopping on the terrace, so these rates may be tenfold off or more)", "note": "The barrier is under 3 kT from 25 °C in r²SCAN+rVV10, PBEsol and RPBE. The motion is then no longer by separate hops, and the rate is only a scale.", "r²SCAN+rVV10": "1.8e12, 2.0e12, 2.4e12, 2.6e12", "PBEsol": "1.2e12, 1.5e12, 1.9e12, 2.2e12", "RPBE": "3.3e12, 3.4e12, 3.4e12, 3.5e12", "fastest_over_slowest": "2.9, 2.3, 1.8, 1.6"}}, "sites_and_saddles_in_r²SCAN+rVV10": {"terrace site": {"nearest_neighbours_A": "2 Au at 2.46, 1 Au at 2.51", "distance_beyond_the_edge's_row_A": -3.02, "height_over_the_edge's_row_A": 1.94, "most_displaced_atom_of_the_slab": "Au, by 0.17 Å", "adatom's_Bader_charge_e": 1.29, "adatom's_Hirshfeld_moment_muB": 0.0, "change_in_the_work_function_eV": -0.25, "atoms_around_the_adatom_A": "Al 0.00 0.00 0.00; Au 1.62 0.95 -1.60; Au -1.62 0.95 -1.60; Au 0.00 -1.49 -2.02; Au 0.00 3.23 -1.37; Au 2.93 -1.48 -2.04; Au -2.93 -1.48 -2.05"}, "saddle on the terrace": {"energy_over_the_terrace_site_eV": 0.099, "nearest_neighbours_A": "2 Au at 2.42, 1 Au at 2.63", "distance_beyond_the_edge's_row_A": -3.73, "height_over_the_edge's_row_A": 1.82, "most_displaced_atom_of_the_slab": "Au, by 0.34 Å", "adatom's_Bader_charge_e": 1.35, "adatom's_Hirshfeld_moment_muB": 0.0, "change_in_the_work_function_eV": -0.23, "adatom's_rough_share_of_the_motion_along_the_path": 0.69, "atoms_around_the_adatom_A": "Al 0.00 0.00 0.00; Au -1.15 -0.97 -1.89; Au 0.67 1.86 -1.39; Au 1.88 -0.74 -1.68; Au -2.26 1.50 -1.22; Au 0.47 -3.20 -2.22; Au 0.45 0.52 -4.00; Au 3.47 1.63 -1.34"}, "site at the brink": {"energy_over_the_terrace_site_eV": -0.057, "nearest_neighbours_A": "2 Au at 2.46, 1 Au at 2.48", "distance_beyond_the_edge's_row_A": -0.58, "height_over_the_edge's_row_A": 1.8, "most_displaced_atom_of_the_slab": "Au, by 0.15 Å", "adatom's_Bader_charge_e": 1.31, "adatom's_Hirshfeld_moment_muB": 0.0, "change_in_the_work_function_eV": -0.25, "atoms_around_the_adatom_A": "Al 0.00 0.00 0.00; Au -1.59 0.92 -1.63; Au 1.59 0.92 -1.63; Au 0.00 -1.62 -1.88; Au -2.92 -1.55 -1.88; Au 2.92 -1.55 -1.88"}, "saddle of the descent by a hop": {"energy_over_the_terrace_site_eV": 0.209, "nearest_neighbours_A": "2 Au at 2.39", "distance_beyond_the_edge's_row_A": 0.84, "height_over_the_edge's_row_A": 1.5, "most_displaced_atom_of_the_slab": "Au, by 0.24 Å", "adatom's_Bader_charge_e": 1.24, "adatom's_Hirshfeld_moment_muB": 0.0, "change_in_the_work_function_eV": -0.28, "adatom's_rough_share_of_the_motion_along_the_path": 0.97, "atoms_around_the_adatom_A": "Al 0.00 0.00 0.00; Au -1.69 -0.58 -1.59; Au 1.69 -0.58 -1.59; Au 0.00 -2.92 -1.88; Au 0.00 1.01 -3.38; Au -2.94 -3.03 -1.85; Au 2.94 -3.03 -1.85; Au 1.43 -1.53 -4.15; Au -1.43 -1.53 -4.15"}, "saddle of the descent by exchange": {"energy_over_the_terrace_site_eV": -0.039, "nearest_neighbours_A": "1 Au at 2.41, 1 Au at 2.43, 1 Au at 2.51", "distance_beyond_the_edge's_row_A": -0.71, "height_over_the_edge's_row_A": 1.7, "most_displaced_atom_of_the_slab": "Au, by 0.39 Å", "adatom's_Bader_charge_e": 1.39, "adatom's_Hirshfeld_moment_muB": 0.0, "change_in_the_work_function_eV": -0.24, "adatom's_rough_share_of_the_motion_along_the_path": 0.42, "atoms_around_the_adatom_A": "Al 0.00 0.00 0.00; Au -1.37 1.29 -1.50; Au 0.42 -1.62 -1.76; Au 1.80 0.93 -1.48; Au -2.47 -1.38 -1.74; Au 3.28 -1.48 -1.77; Au -1.10 0.04 -4.04"}, "site at the step's foot": {"nearest_neighbours_A": "1 Au at 2.50, 2 Au at 2.59, 2 Au at 2.62", "distance_beyond_the_edge's_row_A": 2.34, "height_over_the_edge's_row_A": -0.28, "most_displaced_atom_of_the_slab": "Au, by 0.46 Å", "adatom's_Bader_charge_e": 1.62, "adatom's_Hirshfeld_moment_muB": 0.0, "change_in_the_work_function_eV": -0.06, "atoms_around_the_adatom_A": "Al 0.00 0.00 0.00; Au 0.00 -0.88 -2.34; Au 1.43 -2.16 -0.06; Au -1.43 -2.16 -0.06; Au 1.43 1.68 -1.41; Au -1.43 1.68 -1.41; Au -2.92 -0.68 -1.99; Au 2.92 -0.68 -1.99"}, "saddle along the step's foot": {"energy_over_the_terrace_site_eV": -0.531, "nearest_neighbours_A": "1 Au at 2.39, 1 Au at 2.45, 2 Au at 2.60", "distance_beyond_the_edge's_row_A": 2.12, "height_over_the_edge's_row_A": -0.29, "most_displaced_atom_of_the_slab": "Au, by 0.45 Å", "adatom's_Bader_charge_e": 1.65, "adatom's_Hirshfeld_moment_muB": 0.0, "change_in_the_work_function_eV": -0.08, "adatom's_rough_share_of_the_motion_along_the_path": 0.66, "atoms_around_the_adatom_A": "Al 0.00 0.00 0.00; Au 0.00 -2.37 0.30; Au 0.00 1.94 -1.48; Au 1.51 -0.58 -2.03; Au -1.51 -0.58 -2.03; Au 2.85 -2.17 -0.06; Au -2.85 -2.16 -0.06; Au 2.91 1.89 -1.58; Au -2.91 1.89 -1.58; Au 0.00 -3.10 -2.54"}, "rearranged structure": {"energy_over_the_terrace_site_eV": -0.839, "nearest_neighbours_A": "1 Au at 2.44, 1 Au at 2.56, 1 Au at 2.60, 2 Au at 2.64, 1 Au at 2.75", "distance_beyond_the_edge's_row_A": -0.24, "height_over_the_edge's_row_A": 0.04, "most_displaced_atom_of_the_slab": "Au, by 2.09 Å, with its neighbours 1 Al at 2.44, 1 Au at 2.70, 1 Au at 2.80, 1 Au at 2.86 Å", "adatom's_Bader_charge_e": 1.96, "adatom's_Hirshfeld_moment_muB": 0.0, "change_in_the_work_function_eV": -0.02, "atoms_around_the_adatom_A": "Al 0.00 0.00 0.00; Au 1.08 2.15 0.41; Au -1.21 -2.25 -0.08; Au 0.30 -0.67 -2.49; Au -2.64 0.15 0.04; Au 1.63 -2.07 -0.23; Au -1.12 1.80 -1.75; Au 3.14 0.28 0.05; Au 1.87 1.79 -2.15; Au -2.59 -0.73 -2.57; Au 3.23 -0.76 -2.52"}}, "clean_surface": {"work_function_eV": {"r²SCAN+rVV10": 5.19, "PBEsol": 5.21, "RPBE": 4.96}}, "free_atom": {"moment_muB": {"r²SCAN+rVV10": 1.0, "PBEsol": 1.0, "RPBE": 1.0}}, "notes_on_the_results": {"doubts": ["The search met a structure in which the atom has gone beneath the surface, or displaced or reacted with its atoms, and which is 0.12 eV lower in r²SCAN+rVV10. So any barriers are those of a metastable adatom. In r²SCAN+rVV10 that structure is the exchange's end.", "The separate search in RPBE gave a lower barrier for hopping along the step's foot. Its saddle isn't quite r²SCAN+rVV10's, so the difference may be a missed path's, and not the functional's."]}, "run_times": ["r²SCAN+rVV10 relaxation of a bulk metal in the DFT code (1 atoms): 8 s on 8 vCPUs (AMD EPYC).", "r²SCAN+rVV10 relaxation of a clean slab (96 atoms): 1,033 s on 16 vCPUs (Intel Xeon).", "search for sites and paths on the learned potential PET-MAD-S v1.6.0 (97 atoms): 837 s on 8 vCPUs (AMD EPYC).", "r²SCAN+rVV10 single points that steer the search in the DFT code, 5 runs (97 atoms): 10 to 20 s each on one H100.", "search for sites and paths on the learned potential PET-MAD-S v1.6.0, corrected to the DFT points so far, 10 runs (97 atoms): 268 to 1,190 s each on 8 vCPUs (AMD EPYC, Intel Xeon).", "r²SCAN+rVV10 points that settle a minimum, and its search for lower states, in the DFT code, 5 runs (97 atoms): 44 to 53 s each on one H100.", "r²SCAN+rVV10 points that settle a saddle, and its search for lower states, in the DFT code, 4 runs (97 atoms): 52 to 58 s each on one H100.", "r²SCAN+rVV10 single point of a clean slab, with the search for lower states, in the DFT code (96 atoms): 1,670 s on 16 vCPUs (Intel Xeon).", "r²SCAN+rVV10 states of a free atom in the DFT code (1 atoms): 222 s on 8 vCPUs (AMD EPYC).", "r²SCAN+rVV10 single points for the adatom's vibrations in the DFT code, 6 runs (97 atoms): 26 to 34 s each on one H100.", "PBEsol relaxation of a bulk metal in the DFT code (1 atoms): 7 s on 8 vCPUs (AMD EPYC).", "PBEsol relaxation of a clean slab, 2 runs (96 atoms): 101 to 1,015 s each on 16 vCPUs (Intel Xeon, Intel Xeon 6975P-C).", "PBEsol single point of a clean slab, with the search for lower states, in the DFT code (96 atoms): 1,478 s on 16 vCPUs (Intel Xeon).", "PBEsol states of a free atom in the DFT code (1 atoms): 65 s on 8 vCPUs (AMD EPYC).", "PBEsol points that settle a minimum, and its search for lower states, in the DFT code, 3 runs (97 atoms): 31 to 36 s each on one H100.", "PBEsol points that settle a saddle, and its search for lower states, in the DFT code, 4 runs (97 atoms): 35 to 41 s each on one H100.", "RPBE relaxation of a bulk metal in the DFT code (1 atoms): 7 s on 8 vCPUs (AMD EPYC).", "RPBE relaxation of a clean slab, 2 runs (96 atoms): 78 to 1,030 s each on 16 vCPUs (AMD EPYC, Intel Xeon Platinum 8488C).", "RPBE single point of a clean slab, with the search for lower states, in the DFT code (96 atoms): 596 s on 16 vCPUs (Intel Xeon).", "RPBE states of a free atom in the DFT code (1 atoms): 41 s on 8 vCPUs (AMD EPYC).", "RPBE points that settle a minimum, and its search for lower states, in the DFT code, 4 runs (97 atoms): 36 to 48 s each on one H100.", "RPBE points that settle a saddle, and its search for lower states, in the DFT code, 9 runs (97 atoms): 30 to 54 s each on one H100.", "RPBE single points that steer the search in the DFT code, 3 runs (97 atoms): 9 to 21 s each on one H100."]}